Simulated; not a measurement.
{"formula": "AgRhO2", "space_group": "R-3m", "property": "pair of antisites", "of": {"defect": "Ag and Rh on each other's sites", "charge": 0}, "method": {"name": "r²SCAN supercell, relaxed in a fixed cell", "program": "dft", "known_error": "It wasn't checked against measurement; in our tests larger cells changed it by up to 0.52 eV, and may change it by more where the two atoms aren't neighbours or leave their sites."}, "notes": ["Two nearby atoms of unlike elements, from among Ag and Rh, were exchanged in a supercell of 100 atoms that repeats every 10.8 Å, and all atoms were relaxed in the fixed cell.", "Only the neutral defect was calculated, though in a crystal with a gap a charged one may cost less.", "The remaining notes are on the crystal's structure and ground state.", "r²SCAN puts Cu's and Ag's filled d levels too high, so such a compound's gap is typically 0.8 to 1.5 eV too narrow, and can close."], "values": {"energy_to_exchange_two_nearby_atoms_eV": 3.46}, "structure": {"cell": {"a": 3.075, "c": 18.684}, "sites": [["Ag", "3a", 0, 0, 0], ["Rh", "3b", 0, 0, 0.5], ["O", "6c", 0, 0, 0.1126]], "relaxed_in": "r²SCAN", "starting_structure": "a calculated one from the Materials Project"}, "ground_state": {"method": "r²SCAN", "program": "dft", "energy_above_hull_meV_per_atom": 0, "magnetic_order": "none"}, "notes_on_the_results": {"notes": ["The pair is Ag–Rh (3.58 Å), whose exchange takes 3.46 eV.", "The mean distance to the atoms that were nearest to each site goes from 2.10 to 1.97 Å with Rh on Ag's site (2 O) and from 2.04 to 2.24 Å with Ag on Rh's site (6 O, which end at 2.16 to 2.41 Å).", "The exchanged atoms' moments: Rh +0.5 μB, against +0.0 on its own site; Ag +0.4 μB, against +0.0 on its own site. Each is counted in a sphere whose size follows the atom's shortest bond, so part of a change can come from that. It has a moment of 2.06 μB. The crystal's gap in r²SCAN is 0.86 eV, and the swap leaves 3.0 empty states in it, about 0.4 eV above the valence band (from 0.0 to 0.6 eV in this cell). Further empty levels lie down to about 0.1 eV under the conduction band.", "A learned potential (PET-OMat) gave DFT its first guess, and found no other low minimum by pushing the atoms around this pair, leaving aside any in which it goes back."]}, "run_times": {"this_property": ["The learned potential PET-OMat, relaxations of a supercell with an antisite pair (100 atoms, 1 defect position): 56 s on 16 vCPUs (AMD EPYC).", "r²SCAN relaxation in a fixed cell, 3 runs (100 atoms, 3×3×3 k-mesh): from 3.3 min (4 steps) to 6.1 min (spin-polarised, 6 steps) on 16 vCPUs (AMD EPYC), summing to 13 min.", "r²SCAN single point, 4 runs (100 atoms, spin-polarised): from 3.6 min (3×3×3 k-mesh) to 4.1 min (32 k-points) on 16 vCPUs (AMD EPYC), summing to 15 min.", "r²SCAN single point (4 atoms, 675 k-points): 6 s on 4 vCPUs (AMD EPYC).", "Together these used 7.8 vCPU-hours.", "Its runs, timed or not, include those on the perfect crystal."]}}